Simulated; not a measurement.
{"formula": "PrGa6", "space_group": "P4/nbm", "property": "Bader charges", "method": {"name": "r²SCAN, with Bader's analysis of the density", "program": "our DFT code", "known_error": "In our tests on ten compounds of lanthanides with 4f in the core, our DFT code's charge on the lanthanide was 0.03 to 0.08 e higher than VASP's, and no other element's differed by more."}, "notes": ["Sites are numbered by element in the order of the structure's list, and are given only where an element's atoms differ by 0.05 e or more.", "A Bader charge is not an oxidation state: in a salt it's usually smaller, and in an alloy it also counts how the atoms share the space.", "Our own script averages the atoms' charges, and gives any maximum of the density on a bond between two like atoms of a non-metal or metalloid to those atoms.", "Electrons between the atoms, as in an electride, count as an atom's unless the density has a maximum there.", "The remaining notes are on the crystal's structure and ground state.", "Pr is calculated as trivalent, with its 4f electrons held in the core, so their moment and levels are left out. Its PAW file is pslibrary's, regenerated with an added f projector that was set by agreement with VASP."], "values": {"mean_charges_e": {"Pr": 1.38, "Ga": -0.23}, "charges_of_unlike_sites_e": {"Ga1": -0.5, "Ga2": -0.1}, "mean_basin_volumes_Å3": {"Pr": 21.7, "Ga": 19.6}}, "structure": {"origin_choice": 2, "cell": {"a": 6.043, "c": 7.62}, "sites": [["Pr", "2c", 0.75, 0.25, 0], ["Ga", "4g", 0.25, 0.25, 0.1612], ["Ga", "8m", 0.0381, 0.9619, 0.3447]], "relaxed_in": "r²SCAN", "starting_structure": "a calculated one from the Materials Project"}, "ground_state": {"method": "r²SCAN", "program": "our DFT code", "energy_above_hull_meV_per_atom": 0, "magnetic_order_without_4f_moments": "none"}, "run_times": {"this_property": ["Our DFT code, r²SCAN single point with Bader charges (14 atoms, 320 k-points): 50 s on 4 vCPUs (AMD EPYC)."]}}